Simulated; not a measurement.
{"formula": "InS", "space_group": "Pnnm", "property": "barrier to an atom's migration", "of": {"atom": "S", "mechanism": "interstitial", "path": "the easiest"}, "method": {"name": "r²SCAN in a supercell, on paths from nudged elastic bands in the learned potential PET-MAD", "program": "The DFT code, with UPET 0.3.1 and ASE 3.30 for the paths", "known_error": "For insulators' own interstitials we have compared only four barriers with measurements, and plain r²SCAN was 0.2 to 0.4 eV too low for F in three fluorites, and 0.06 for Ag in AgBr."}, "notes": ["The barrier is the least energy, above the lowest form of one isolated interstitial, at which the hops that were found join into an endless path. The energy to make the interstitial, its binding to other defects, and zero-point motion are left out.", "The supercell has 64 atoms and repeats every 12.3 Å, with the crystal's lattice held. The supercell is neutral, but its interstitial may pass charge to the crystal's bands, and a real one may be charged.", "The potential's own figures, the hops' lengths and the size corrections come from structures that the learned potential PET-MAD relaxed and DFT didn't. The potential was trained on r²SCAN.", "Each energy has its own size correction, for the strain between the defect and its periodic copies, which the potential finds in a cell of 320 atoms.", "For such a defect a potential can be much farther from DFT than for a simple ion in a salt.", "The search follows a limited number of forms and hops, and can miss a lower path.", "Fixed settings of the search for hops, unless a run says otherwise: BFGS relaxes the defect's forms to 0.015 eV/Å or for 150 steps, whichever comes first. Each hop is first relaxed halfway along, in up to 5 of the roomiest ways past the atoms in between. Only hops that may bear on a barrier, and a few more, get a band, by one of those ways. Another way gets one only if its middle lies below that band's top, so a lower way can be missed. A band starts with 5 to 9 images between its ends, and has springs of 1 eV/Å² and the improved tangent. FIRE moves it to 0.3 eV/Å or for 25 steps, and then, with its top image climbing and looser limits for the others, to 0.04 eV/Å or for 80 steps. A band that passes a resting place is split there. A top image that hasn't settled is then moved on its own, by BFGS. A hop is given up if its ends relax to other places, if over 0.12 eV/Å is left on its top image, or if an atom jumps over 2.2 Å between images. In a larger cell BFGS relaxes each form and saddle to 0.01 eV/Å or for 110 steps, with a saddle kept from moving along its unstable mode, or along its band if none is found. It counts as lost there if its fastest atom's distance to one of its 4 nearest neighbours changes by over 0.3 Å. Any band still running 120 minutes into the search is stopped, and so is any relaxation at 180 minutes.", "Fixed settings of the denser bands in PET-MAD: up to 12 hops that still have no saddle, and may decide the easiest path or the barrier that was asked for, get such bands from two starts, and keep the lower. Those have 7 to 35 images between their ends, whatever number the run has set, and springs of 5 eV/Å². FIRE moves them whole for up to 250 steps, and only then do their top images climb, by BFGS. They are given up 220 minutes into the search, and in this potential the search's other two limits on time are 180 minutes longer than usual.", "Fixed settings of DFT's correction of a hop: it takes up to 10 quasi-Newton steps, which start from the potential's force constants and move no atom over 0.2 Å. They end once the next is predicted to change the energy by under 0.02 eV, or 0.06 after the last that is allowed, and that change is added. A saddle whose first forces reach 0.15 eV/Å (rms) is also tested by a step off it, if any step is left.", "The remaining notes are on the crystal's structure and ground state.", "The gap in r²SCAN is typically 20 to 30% too narrow, by our tests."], "structure": {"cell": {"a": 4.706, "b": 10.657, "c": 3.964}, "sites": [["In", "4g", 0.124, 0.1194, 0], ["S", "4g", 0.042, 0.6552, 0]], "relaxed_in": "r²SCAN", "starting_structure": "a calculated one from the Materials Project"}, "values": {"barrier_eV": 0.95, "path_crosses_the_crystal": "along c", "hops_calculated_in_DFT": [{"between": "form A and form A", "length_Å": 2.51, "saddle_above_the_lowest_form_eV": 0.95}, {"between": "form A and form B", "length_Å": 1.66, "saddle_above_the_lowest_form_eV": 0.95}, {"between": "form A and form E", "atoms_move_in_step": false, "atoms_move_by_Å": [1.9, 1.12], "saddle_above_the_lowest_form_eV": 0.95}, {"between": "form B and form E", "atoms_move_by_Å": [1.12, 0.88], "saddle_above_the_lowest_form_eV": 1.03}, {"between": "form C and form C", "atoms_move_by_Å": [0.91, 0.91], "saddle_above_the_lowest_form_eV": 1.15}, {"between": "form A and form C", "atoms_move_in_step": false, "atoms_move_by_Å": [2.61, 0.77], "saddle_above_the_lowest_form_eV": 1.18}], "neighbours_of_the_moving_atom": {"at_the_limiting_saddle": "2 In at 2.49 to 2.58 Å and 1 S at 2.21 Å", "nearest_other_atom_there": "S at 3.03 Å", "nearest_In_there_had_they_not_moved": "2.21 to 2.48 Å"}, "size_correction_in_the_barrier_eV": 0.08, "by_the_learned_potential_alone": {"barrier_eV": 1.06, "energies_along_the_limiting_hop_without_size_correction_eV": [0.0, 0.0, 0.0, 0.0, 0.01, 0.01, 0.06, 0.17, 0.36, 0.66, 0.97, 0.93, 0.87, 0.82, 0.81, 0.81, 0.83, 0.89, 0.96, 0.85, 0.52, 0.25, 0.1, 0.03, 0.0], "limiting_hop_bows_by_Å": 1.7}}, "ground_state": {"method": "r²SCAN", "program": "dft", "energy_above_hull_meV_per_atom": 0, "magnetic_order": "none"}, "notes_on_the_results": {"notes": ["As the potential relaxes it, without DFT, the interstitial can rest in several forms. Form A is at (0.91, 0.03, 0.21), with 2 In at 2.33 Å and 3 S at 3.05 to 3.45 Å. Form B, which is 0.87 eV higher, is at (0.21, 0.40, 0.00), with 2 In at 2.74 Å and 1 S at 2.02 Å. Form C, which is 0.95 eV higher, is a pair of S atoms 2.03 Å apart, in place of one on a site of S. Form D, which is 0.97 eV higher, is a pair of S atoms 2.02 Å apart, in place of one on a site of S. Form E, which is 0.97 eV higher, is a pair of S atoms 2.05 Å apart, in place of one on a site of S.", "For the lowest interstitial and 1 of the other saddles, DFT's energy is that of a structure which the potential relaxed and DFT didn't, since DFT's forces on it were already small. The path also needs 1 other kind of hop, with a lower saddle, which this calculation left to the potential.", "In the potential, and before any correction for the cell's size, the limiting hop has a resting place on the way, 0.17 eV below the saddle.", "The interstitial and the saddle were both started with a spin, and ended with none.", "On the potential's interstitial and saddle, r²SCAN found forces of 0.07 eV/Å (rms). Relaxing the saddle in r²SCAN moved atoms by up to 0.12 Å. That took 1 step for the saddle.", "Of 40 candidate hops, the potential has a finished band for 26. The search dropped 11 of the 40 beforehand, for lying over about 5 eV halfway or for sliding to another resting place. With no correction for the cell's size, it has the limiting hop's top at 0.97 eV. The lowest hops that this calculation left to the potential are one from form A to form A, of 1.01 Å in the ab plane, with its top at 0.01 eV; one from form A to form A, of 1.66 Å along c, at 0.11 eV; one from form C to form E, in which 2 atoms move together, by 1.17 and 0.81 Å, at 0.98 eV. Those with no finished band include one from form A to form E, in which 2 atoms move, by 2.54 and 0.95 Å, whose roughly relaxed middle lies at 1.23 eV.", "By the potential alone, on structures that it relaxed and with its size corrections, joining hops into one network in the ac plane takes 0.01 eV more than its own easiest path.", "Joining hops into one network in all three directions takes 1.56 eV, by a calculation that rests partly on structures which only the potential relaxed.", "In the supercell the potential has 0.97 eV for the saddle that limits its own easiest path, and on the same structures, with no atom moved, a second potential, PET-OMat, has 0.74 eV.", "The remaining notes are on the crystal's structure and ground state.", "The crystal's relaxation began in space group P2_1/c with 8 atoms in the primitive cell, and ended within 0.03 Å of the higher symmetry of space group Pnnm."]}, "run_times": {"this_property": ["The learned potential PET-MAD, relaxations and nudged elastic bands for an interstitial's hops, then single points of the smaller cell in PET-OMat (65 atoms, at least 26 paths, minima and saddles relaxed again with 321 atoms): 2.8 h on 16 vCPUs (AMD EPYC).", "The learned potential PET-MAD, finite-difference Hessian to precondition DFT's steps, 7 runs (65 atoms): 41 to 61 s each on 4 vCPUs, summing to 5.8 min.", "r²SCAN single point, 12 runs (65 atoms, 1 k-point, spin-polarised): 13 to 39 s each on 16 vCPUs, summing to 4.1 min.", "Together these used 46 vCPU-hours."]}}